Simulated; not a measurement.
{"formula": "Mg16HfAl12", "space_group": "R3m", "property": "Bader charges", "method": {"name": "r²SCAN, with Bader's analysis of the density", "program": "our DFT code", "known_error": "In our tests on over 100 crystals, our DFT code's and VASP's mean charges of an element differed by 0.01 e in the median, and by about 0.3 e at most, in perchlorates, where our DFT code's match a calculation with all the electrons."}, "notes": ["Sites are numbered by element in the order of the structure's list, and are given only where an element's atoms differ by 0.05 e or more.", "A Bader charge is not an oxidation state: in a salt it's usually smaller, and in an alloy it also counts how the atoms share the space.", "Our own script averages the atoms' charges, and gives any maximum of the density on a bond between two like atoms of a non-metal or metalloid to those atoms.", "Electrons between the atoms, as in an electride, count as an atom's unless the density has a maximum there.", "The values leave out spin–orbit coupling."], "values": {"mean_charges_e": {"Mg": 1.37, "Hf": 0.41, "Al": -1.86}, "charges_of_unlike_sites_e": {"Mg1": 1.53, "Mg2": 1.45, "Mg3": 1.34, "Mg4": 1.38, "Mg5": 1.32, "Al1": -2.04, "Al2": -1.87, "Al3": -1.77}, "mean_basin_volumes_Å3": {"Mg": 8.2, "Hf": 23.2, "Al": 34.2}}, "structure": {"cell": {"a": 14.928, "c": 8.777}, "sites": [["Mg", "3a", 0, 0, 0], ["Mg", "9b", 0.1085, 0.8915, 0.4929], ["Mg", "9b", 0.1132, 0.8868, 0.8796], ["Mg", "9b", 0.1989, 0.8011, 0.1141], ["Mg", "18c", 0.0326, 0.3604, 0.3587], ["Hf", "3a", 0, 0, 0.3667], ["Al", "9b", 0.2122, 0.7878, 0.5946], ["Al", "9b", 0.2729, 0.7271, 0.3482], ["Al", "18c", 0.0013, 0.1794, 0.1852]], "relaxed_in": "r²SCAN", "starting_structure": "a calculated one from the Materials Project"}, "ground_state": {"method": "r²SCAN", "program": "our DFT code", "energy_above_hull_meV_per_atom": 39, "magnetic_order": "none"}, "run_times": {"this_property": ["Our DFT code, r²SCAN single point with Bader charges (29 atoms, 6×6×6 k-mesh): 37 s on 16 vCPUs (Intel Xeon)."]}}